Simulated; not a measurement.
{"formula": "Ca2B2O5", "space_group": "P2_12_12_1", "property": "lattice thermal conductivity", "of": {"temperature_K": 300}, "method": {"name": "the phonons' Boltzmann equation with three-phonon, four-phonon and isotope scattering, and wave-like tunnelling between branches, on forces from r²SCAN", "program": "The DFT code, phono3py 4.13 and FourPhonon 1.3, with our own scripts for the force constants", "known_error": "In our test of r²SCAN near 300 K on 44 crystals that are bonded in three dimensions, it lay typically 13% above single crystals' measured values and 50% above polycrystals', and one in ten was off by a factor of 2."}, "notes": ["The conductivity is a mean over directions, for the perfect lattice as it is at 0 K, whether or not that survives to this temperature.", "The force constants were fitted to the forces in 70 randomly displaced supercells, with Born charges found by perturbation theory with r²SCAN.", "The strongest bonds set the cubic forces' share, which says little of a loosely held atom.", "The carriers' medians are weighted by the heat that each mode carries, and that of the free path needn't be the product of the other two. These medians follow whichever modes still carry the heat, so more scattering can raise them.", "Branches are counted from the lowest at each wavevector.", "The phonons' mesh has 135 wavevectors, and a listed mode's share of the heat is that of all its equivalent wavevectors together. The modes nearest Γ also stand for the longer waves that the mesh misses, so their shares, and those of the lowest frequencies, depend on the mesh.", "Tunnelling between branches is in the conductivity, and is left out of the shares of the heat and of the medians. Tunnelling isn't calculated again for any figure in grains, with one isotope or without four-phonon scattering.", "The grains' walls are taken to scatter every phonon.", "Wavevectors q are in the reciprocal axes of the conventional cell.", "The remaining notes are on the crystal's structure and ground state.", "The gap in r²SCAN is typically 20 to 30% too narrow, by our tests."], "caution": "Some of these results are doubtful; see the notes after them.", "values": {"conductivity_W_per_m_K": 3.4, "conductivity_by_axis_W_per_m_K": null, "isotopically_pure_conductivity_W_per_m_K": 3.4, "conductivity_in_100_nm_grains_W_per_m_K": 2.7, "lattice_thermal_diffusivity_mm2_per_s": 1.5, "isochoric_heat_capacity_MJ_per_m3_K": 2.22, "heat_carriers": {"median_free_path_nm": 23, "median_speed_km_per_s": 3.3, "median_lifetime_ps": 6.1, "percent_of_heat_capacity_that_carries_half_the_heat": 0.81}, "frequency_below_which_heat_is_carried_cm-1": {"50%": 73, "90%": 179}, "percent_of_heat_by_frequency_cm-1": {"0 to 25": 5, "25 to 50": 21, "50 to 75": 25, "75 to 100": 21, "100 to 125": 10, "125 to 150": 5, "150 to 175": 3, "175 to 200": 3, "200 to 225": 2, "225 to 250": 1, "over 250": 4}, "percent_of_heat_by_branch": {"1": 22, "2": 21, "3": 11, "4": 8, "5": 8, "6": 4, "7 to 108": 25}, "modes_that_carry_the_most_heat": [{"branch": 1, "at": "q = (1/9, 1/5, 1/3)", "equivalent_wavevectors": 8, "frequency_cm-1": 58, "speed_km_per_s": 3.5, "lifetime_ps": 12, "percent_of_heat": 4.3}, {"branch": 5, "at": "q = (1/9, 0, 1/3)", "equivalent_wavevectors": 4, "frequency_cm-1": 79, "speed_km_per_s": 6.0, "lifetime_ps": 6.3, "percent_of_heat": 4.1}, {"branch": 1, "at": "q = (1/9, 0, 1/3)", "equivalent_wavevectors": 4, "frequency_cm-1": 40, "speed_km_per_s": 3.3, "lifetime_ps": 20, "percent_of_heat": 4.0}, {"branch": 2, "at": "q = (1/9, 0, 1/3)", "equivalent_wavevectors": 4, "frequency_cm-1": 43, "speed_km_per_s": 3.3, "lifetime_ps": 18, "percent_of_heat": 3.7}, {"branch": 3, "at": "q = (1/9, 0, 0)", "equivalent_wavevectors": 2, "frequency_cm-1": 65, "speed_km_per_s": 5.3, "lifetime_ps": 10, "percent_of_heat": 3.3}, {"branch": 2, "at": "q = (0, 0, 1/3)", "equivalent_wavevectors": 2, "frequency_cm-1": 25, "speed_km_per_s": 4.0, "lifetime_ps": 36, "percent_of_heat": 3.0}, {"branch": 2, "at": "q = (1/9, 1/5, 1/3)", "equivalent_wavevectors": 8, "frequency_cm-1": 64, "speed_km_per_s": 3.4, "lifetime_ps": 7.3, "percent_of_heat": 2.5}, {"branch": 4, "at": "q = (0, 0, 1/3)", "equivalent_wavevectors": 2, "frequency_cm-1": 44, "speed_km_per_s": 4.9, "lifetime_ps": 19, "percent_of_heat": 2.3}], "heat_capacity_weighted_anharmonic_linewidth_percent_of_frequency": 2.2, "cubic_forces_at_classical_thermal_displacements_percent_of_harmonic": 13, "four_phonon_percent_of_heat_carrying_phonons_scattering": 13, "tunnelling_percent_of_conductivity": 15}, "structure": {"cell": {"a": 3.545, "b": 6.342, "c": 19.219}, "sites": [["Ca", "4a", 0.2044, 0.1985, 0.2893], ["Ca", "4a", 0.2024, 0.0583, 0.5619], ["B", "4a", 0.1438, 0.4987, 0.5825], ["B", "4a", 0.1845, 0.2844, 0.8437], ["O", "4a", 0.0017, 0.2021, 0.9039], ["O", "4a", 0.188, 0.5151, 0.3523], ["O", "4a", 0.2004, 0.4422, 0.5153], ["O", "4a", 0.2072, 0.3599, 0.635], ["O", "4a", 0.2092, 0.1748, 0.7831]], "relaxed_in": "r²SCAN", "starting_structure": "a measured one from the Crystallography Open Database"}, "ground_state": {"method": "r²SCAN", "program": "dft", "energy_above_hull_meV_per_atom": 0, "magnetic_order": "none"}, "notes_on_the_results": {"notes": ["The values by direction aren't settled, since the mesh of phonons is too coarse for them.", "The conductivity would be 14% higher without four-phonon scattering, and 1% lower in the relaxation-time approximation.", "Our own correction for the longest sound waves, which phono3py's mesh samples poorly, gives 14% of the conductivity.", "A separate calculation of its harmonic spectrum, by frozen waves, found no imaginary mode at its own wavevectors."]}, "run_times": {"this_property": ["Drawing of randomly displaced supercells: 5 s on 4 vCPUs (Intel Xeon).", "r²SCAN single point, 74 runs: from 23 s (108 atoms, 4 k-points) to 2.6 min (180 atoms, 4 k-points) on 16 vCPUs, summing to 65 min.", "r²SCAN DFPT permittivity and Born charges with their ground state (36 atoms, 24 k-points): 3.9 min on 16 vCPUs (AMD EPYC).", "phono3py and FourPhonon, phonon Boltzmann transport with three-phonon scattering and randomly sampled four-phonon processes, after a fit of force constants to given forces (36 atoms, 135 three-phonon q-points): 14 min on 16 vCPUs (Intel Xeon).", "Together these used 22 vCPU-hours."]}}